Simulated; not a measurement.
{"title": "A matched pair for the selective deposition of Ru: RuCp₂, with no inhibitor, on Si₃N₄ and on SiO₂", "precursor": "RuCp₂ [bis(cyclopentadienyl)ruthenium]", "co-reactant": "H₂ [hydrogen]", "series": ["Selective deposition: RuCp₂ [bis(cyclopentadienyl)ruthenium], with no inhibitor, on two surfaces. The first is each member in turn, and the second is amorphous SiO₂ with 4.1 OH per nm²", "Selective deposition: each precursor, with no inhibitor, on two surfaces. The first is amorphous Si₃N₄ with 4.3 NH₂ and 4.3 NH per nm², and the second is amorphous SiO₂ with 4.1 OH per nm²"], "method": "Plane-wave PAW DFT, on periodic slabs. Learned potentials quenched any glass and proposed the poses and paths, and r²SCAN+rVV10 refined the lowest, so it gives the structures, bond lengths and charges. The other functionals' energies are single points on those structures, with hybrids only where the slab has a gap. A lower pose or path may exist, and only a few sorts of first reaction were searched.", "known_errors": "Such calculations failed our test of whether they predict a measured selectivity. A kinetic rule, which we fixed beforehand, turned their energies into a call of growth on one surface, on the other, or with no selectivity. It was right for 22 of 50 published cases (44%), where always saying “no selectivity” is right for 25. Of the 25 selective cases it got 6 and had 3 backwards, and it called 9 of the other 25 selective. Where all the functionals agreed it was right for 19 of 38. On 24 further cases it got 11, as does that same guess. This tests the slabs, the energies and that rule together, and says nothing of any one energy's accuracy. The simpler comparisons of rates that are given here weren't tested themselves, and neither they nor the methods' agreement should be read as a forecast of whether or where a film grows. Each surface is one small, ideal patch, which is taken to stay as it is. A rate is that of the most reactive site that was found, however scarce, so a face with few such sites can seem as reactive as one with many. Steps, grain boundaries, dirt, later reactions, the precursor's decomposition in the gas and the growth of nuclei are left out, so a ratio of first steps' rates isn't a film's selectivity. This method's transition states missed our check against measurements: r²SCAN+rVV10 put 18 of 19, mostly of small molecules on silicon and metals, lower against the gas than experiments do, and was off by 0.38 eV on average (76% of their mean size, or 3.7 decades in a rate at 250 °C), and rev-vdW-DF2 by 0.30 eV (59%). A second check judged r²SCAN+rVV10's mean errors by pass marks that we fixed beforehand. Its measurements are mostly of small molecules, and its desorptions mostly of weakly bound ones, near 200 K. The 55 free-energy barriers to desorption from metals were 22% off, mostly too high, which passes, but is no better than guessing one value for all (rev-vdW-DF2 was 30% off, mostly too low, and misses). Without Au and Ag r²SCAN+rVV10's error is 32%, which would miss. The 31 on bare oxides and graphite were 18% off, which passes (rev-vdW-DF2 was 29% off, and misses). The 20 prefactors of desorption were 1.5 decades off, mostly too high, which only just passes, but is no better than guessing one value for all. The 16 free-energy barriers to a first reaction on metals were 26% off, mostly too low, which misses (rev-vdW-DF2 was 26% off, mostly too low, and misses). The 14 free-energy barriers to a layer's decomposition on metals were 51% off, mostly too high, which misses, and is no better than guessing one value for all (rev-vdW-DF2 was 50% off, and misses). The worst was four times too high, in a perfect layer that left its fragments no free site, and 3 more layers gave no value. The 10 chances that a precursor reacts at a collision were 4.2 decades off, too high in 8, which misses, and is no better than guessing one value for all (rev-vdW-DF2 was 4.0 decades off, too high in 8, and misses). About half of those references are our estimates from the dose that saturates a face, whereas the calculation is for its best site. The 12 chances that H₂ or CH₄ reacts at a collision with a metal were 1.6 decades off, too high in 12, which passes (rev-vdW-DF2 was 1.0 decades off, too high in 10, and passes). The 43 full layers' densities were 27% off, which misses. On metals the outcome was right for 42 of 43 molecules that react on heating, and 18 of 27 that leave whole, which misses. Another 5 of its slowest cases hadn't ended. No rate was checked for a precursor of Mo, Ru or Hf, on a native oxide, or for any precursor on a layer. The Si₃N₄ slab isn't in its lowest form. The values here count from the slab as it was prepared, unless they say otherwise. The SiO₂ slab isn't in its lowest form. The values here count from the slab as it was prepared, unless they say otherwise.", "definitions": "Energies are electronic ones, in eV, with no zero-point term. A binding energy, a top and a reaction energy count from the surface and the molecule apart, and are negative where they lie lower. A reaction's top is its highest saddle, or what stands in for one, and its products may lie higher still. Its barrier is that top above the whole molecule's bound state, as it's given. No barrier was searched between that state and the gas or a path's start, so the desorption barrier is taken as the binding's size. A reaction's values are those of the site where its path was followed, and its product may lie lower at another. A table of the fastest reaction's rates takes each method's own fastest at each temperature. A star marks what is bound to the surface, and ·H a molecule or ligand that has taken up a hydrogen.", "rates": {"about": "Rates are by transition-state theory, from each named method's energies on r²SCAN+rVV10's structures, with a value for each temperature. The spread is the range of the methods' logarithms. rev-vdW-DF2 and optB88-vdW are close kin, so their agreement shows little. Gases are ideal, with their translation, rigid rotation, symmetry number and spin. Calculated vibrations are r²SCAN+rVV10's harmonic ones, of the whole molecule and of the surface's light atoms that it engages. A small imaginary one counts as real, and any under 50 cm⁻¹ is raised to that. Estimated vibrations come from a rule of ours, which turns a gas's rigid motions into soft vibrations and is fitted to calculated ones, so their prefactors are only typical ones. On 919 calculated states, most of them outside that fit, it misses the free energy's thermal part by 12% on average (about 13-fold in a rate at 280 °C), and by far more with bulky ligands, so it's shifted to match a like calculated state where there is one. Where H₂ meets a precursor's fragment, the estimate for a top or an added product is instead the median of the like calculated ones, which misses those by 7% on average. Every site is taken to cover 0.2 nm², to match the calculated one, to ignore its neighbours and to trap each molecule that strikes it while it's empty. Desorption follows from that by detailed balance. “At once” marks a constant over kT/h, about 10¹³ s⁻¹, where this theory fails and no spread is given. A reaction's rate is how fast an unreacted site is converted for good, if that were its only reaction. A product can fall back until its by-product leaves, or until a further step uses it up, which is assumed to take a second. Only the time that a site spends unreacted is counted, so a rate can exceed that step's. The rate includes the wait for a molecule, so it can't exceed the collisions, and methods that all reach that limit may still differ on the barrier. Tunnelling, other conformers and a weakly bound molecule's free gliding are left out, so the spread isn't the whole error. These are single steps on an ideal face, and not rates of growth.", "celsius": [150, 250, 350], "pressures_Pa": {"precursor": 10, "co-reactant": 100}}, "surfaces": {"Si₃N₄": {"is": "amorphous Si₃N₄ with 4.3 NH₂ and 4.3 NH per nm²", "note": "This is one patch of 1.2 nm² of one glass, whose sites differ from each other and from other patches'. Its top has tetrahedra that share an edge, which may be unusually reactive.", "slab's_band_edges_from_the_vacuum_eV": {"r²SCAN+rVV10": {"highest_filled": -4.53, "lowest_empty": -0.76}, "HSE06-D3(BJ)": {"highest_filled": -5.15, "lowest_empty": -0.75}}}, "SiO₂": {"is": "amorphous SiO₂ with 4.1 OH per nm²", "note": "This is one patch of 1.5 nm² of one glass, whose sites differ from each other and from other patches'. It has strained small rings, and hollows about 5 Å deep.", "slab's_band_edges_from_the_vacuum_eV": {"r²SCAN+rVV10": {"highest_filled": -8.15, "lowest_empty": -1.93}, "HSE06-D3(BJ)": {"highest_filled": -9.09, "lowest_empty": -1.75}}}}, "precursor_on_the_clean_surfaces": {"Si₃N₄": {"whole_molecule": {"shortest_distances_Å": {"its Ru to the face's H": 2.95}, "bader_charge_of_the_bound_molecule_e": 0.0, "binding_energy_eV": {"r²SCAN+rVV10": -0.82, "rev-vdW-DF2": -0.7, "optB88-vdW": -0.9, "HSE06-D3(BJ)": -0.89, "ωB97M-V": -0.9, "spread": "0.20 eV (24%)"}, "vibrations": "calculated", "desorption": {"log10_prefactor_per_second_at_250_C": 16.5, "log10_rate_constant_per_second": {"r²SCAN+rVV10": [8.2, 9.8, 10.9], "rev-vdW-DF2": [9.6, 10.9, 11.8], "optB88-vdW": [7.2, 9.0, 10.2], "HSE06-D3(BJ)": [7.3, 9.1, 10.2], "ωB97M-V": [7.2, 9.0, 10.2], "spread": [2.4, 1.9, 1.6]}}}, "fastest_reaction_by_r²SCAN+rVV10_at_250_C": {"equation": "N–H* + RuCp₂ → N–Ru(C₅H₅)* + CpH", "sort": "exchange of its C₅H₅ with the face's N–H", "lengths_at_its_top_Å": {"N–H, parting": 1.48, "H–C, forming": 1.27, "Ru–N, forming": 2.16}, "barrier_eV": {"r²SCAN+rVV10": 2.57, "rev-vdW-DF2": 2.42, "optB88-vdW": 2.37, "HSE06-D3(BJ)": 2.75, "ωB97M-V": 3.02, "spread": "0.65 eV (25%)"}, "top_eV": {"r²SCAN+rVV10": 1.76, "rev-vdW-DF2": 1.72, "optB88-vdW": 1.47, "HSE06-D3(BJ)": 1.86, "ωB97M-V": 2.13, "spread": "0.66 eV (37%)"}, "reaction_energy_with_the_by_product_in_the_gas_eV": {"r²SCAN+rVV10": 1.96, "rev-vdW-DF2": 1.85, "optB88-vdW": 1.65, "HSE06-D3(BJ)": 1.93, "ωB97M-V": 2.05, "spread": "0.40 eV (20%)"}, "desorption_barrier_of_the_by_product_eV": {"r²SCAN+rVV10": 0.98, "rev-vdW-DF2": 0.87, "optB88-vdW": 0.92, "HSE06-D3(BJ)": 0.82, "ωB97M-V": 0.84, "spread": "0.16 eV (16%)"}, "vibrations": "calculated", "log10_prefactor_per_second_at_250_C": 12.0}, "log10_rate_of_the_fastest_reaction_per_site_per_second": {"r²SCAN+rVV10": [-21.0, -17.1, -14.4], "rev-vdW-DF2": [-20.6, -16.8, -14.1], "optB88-vdW": [-17.6, -14.3, -12.1], "HSE06-D3(BJ)": [-22.2, -18.1, -15.2], "ωB97M-V": [-25.4, -20.6, -17.4], "spread": [7.8, 6.3, 5.3]}}}, "co_reactant_on_what_the_precursor_leaves_at_250_C": {"Si₃N₄": {"the_fragment": "It's the product of N–H* + RuCp₂ → N–Ru(C₅H₅)* + CpH. The fragment is taken as given. By r²SCAN+rVV10 at 250 °C and 10 Pa it forms at 10^-17.1 s⁻¹ for each site. An atom that is called the face's may be the fragment's.", "doubts": ["Some of these results are doubtful; see the notes after them."], "whole_molecule": {"shortest_distances_Å": {"its H to the face's Ru": 2.99}, "bader_charge_of_the_bound_molecule_e": -0.02, "binding_energy_eV": {"r²SCAN+rVV10": -0.1, "rev-vdW-DF2": -0.08, "optB88-vdW": -0.11, "HSE06-D3(BJ)": -0.11, "ωB97M-V": -0.11, "spread": "0.03 eV (30%)"}, "vibrations": "calculated", "desorption": {"log10_rate_constant_per_second": {"r²SCAN+rVV10": ["at once", "at once", "at once"], "rev-vdW-DF2": ["at once", "at once", "at once"], "optB88-vdW": ["at once", "at once", "at once"], "HSE06-D3(BJ)": ["at once", "at once", "at once"], "ωB97M-V": ["at once", "at once", "at once"]}}}, "fastest_reaction_by_r²SCAN+rVV10_at_250_C": {"equation": "Ru(C₅H₅)* + H₂ → RuH(C₅H₅)* + H*, with that H on an atom that held the fragment", "doubts": ["Some of these results are doubtful; see the notes after them."], "sort": "scission of its H–H bond across the fragment's bond to the face", "lengths_at_its_top_Å": {"H–H, parting": 0.76, "H–N, forming": 2.71, "Ru–H, forming": 2.19}, "bader_charge_of_the_gas's_atoms_at_its_end_e": 0.04, "barrier_eV": {"r²SCAN+rVV10": 0.69, "rev-vdW-DF2": 0.83, "optB88-vdW": 0.85, "HSE06-D3(BJ)": 0.68, "ωB97M-V": 0.65, "spread": "0.20 eV (29%)"}, "top_eV": {"r²SCAN+rVV10": 0.59, "rev-vdW-DF2": 0.75, "optB88-vdW": 0.75, "HSE06-D3(BJ)": 0.57, "ωB97M-V": 0.54, "spread": "0.21 eV (36%)"}, "reaction_energy_eV": {"r²SCAN+rVV10": -0.37, "rev-vdW-DF2": -0.18, "optB88-vdW": -0.14, "HSE06-D3(BJ)": -0.5, "ωB97M-V": -0.51, "spread": "0.37 eV (100%)"}, "vibrations": "calculated", "log10_prefactor_per_second_at_250_C": 12.1, "notes_on_the_results": {"doubts": ["By r²SCAN+rVV10 at 250 °C its product mostly falls back, so its rate rests on the assumed further step, and would be higher if that is quicker."]}}, "log10_rate_of_the_fastest_reaction_per_site_per_second": {"r²SCAN+rVV10": [-7.4, -7.8, -8.1], "rev-vdW-DF2": [-9.6, -9.6, -9.6], "optB88-vdW": [-10.1, -10.0, -9.9], "HSE06-D3(BJ)": [-5.8, -6.5, -7.0], "ωB97M-V": [-5.7, -6.5, -7.0], "spread": [4.4, 3.5, 2.9]}, "other_reactions": [{"equation": "Ru(C₅H₅)* + H₂ → RuH* + CpH", "doubts": ["Some of these results are doubtful; see the notes after them."], "r²SCAN+rVV10": {"top_eV": 0.63, "reaction_energy_with_the_by_product_in_the_gas_eV": 2.93, "the_same_with_the_product_settled_to_a_lower_form_which_the_rates_do_not_use_eV": 2.64}, "notes_on_the_results": {"doubts": ["Its top is a constrained structure, and no saddle.", "Bonds changed as its surface was relaxed, so that may differ from its description.", "Its rate has the by-product leave before the product takes its settled form. If the two go together, the reaction may last more readily than its rate says, by up to 2.8 decades in r²SCAN+rVV10 at 250 °C."]}}], "notes_on_the_results": {"doubts": ["D3's coefficients for Ru switch near these structures, by a step of about 0.13 eV for each such atom, so HSE06-D3(BJ)'s values are less sure."]}}, "SiO₂": {"the_fragment": "It's the product of O–H* + RuCp₂ → O–Ru(C₅H₅)* + CpH. The fragment is taken as given. An atom that is called the face's may be the fragment's.", "cell": "1.45 nm², 111 atoms before the gas, 1×1 k-points and 540 eV", "whole_molecule": {"shortest_distances_Å": {"its H to the face's Ru": 1.76}, "its_most_stretched_bond": "H–H, by 13%", "bader_charge_of_the_bound_molecule_e": -0.02, "binding_energy_eV": {"r²SCAN+rVV10": -0.39, "rev-vdW-DF2": -0.32, "optB88-vdW": -0.32, "HSE06-D3(BJ)": -0.38, "ωB97M-V": -0.4, "spread": "0.08 eV (21%)"}, "vibrations": "calculated", "desorption": {"log10_prefactor_per_second_at_250_C": 15.2, "log10_rate_constant_per_second": {"r²SCAN+rVV10": [11.8, 12.4, 12.9], "rev-vdW-DF2": [12.6, "at once", "at once"], "optB88-vdW": [12.6, "at once", "at once"], "HSE06-D3(BJ)": [11.9, 12.5, 13.0], "ωB97M-V": [11.7, 12.3, 12.8], "spread": [0.9, null, null]}}}, "fastest_reaction_by_r²SCAN+rVV10_at_250_C": {"equation": "Ru(C₅H₅)* + H₂ → RuH* + CpH", "doubts": ["Some of these results are doubtful; see the notes after them."], "sort": "transfer of its hydrogen to the fragment's C₅H₅", "lengths_at_its_top_Å": {"H–H, parting": 3.1, "H–C, forming": 1.1, "Ru–H, forming": 1.58}, "barrier_eV": {"r²SCAN+rVV10": 1.33, "rev-vdW-DF2": 1.29, "optB88-vdW": 1.24, "HSE06-D3(BJ)": 1.42, "ωB97M-V": 1.52, "spread": "0.28 eV (21%)"}, "top_eV": {"r²SCAN+rVV10": 0.94, "rev-vdW-DF2": 0.97, "optB88-vdW": 0.92, "HSE06-D3(BJ)": 1.04, "ωB97M-V": 1.13, "spread": "0.21 eV (22%)"}, "reaction_energy_with_the_by_product_in_the_gas_eV": {"r²SCAN+rVV10": 4.0, "rev-vdW-DF2": 4.14, "optB88-vdW": 4.1, "HSE06-D3(BJ)": 3.87, "ωB97M-V": 3.74, "spread": "0.40 eV (10%)"}, "the_same_with_the_product_settled_to_a_lower_form_which_the_rates_do_not_use_eV": {"r²SCAN+rVV10": 2.6, "rev-vdW-DF2": 2.95, "optB88-vdW": 2.92, "HSE06-D3(BJ)": 2.49, "ωB97M-V": 2.49, "spread": "0.46 eV (18%)"}, "desorption_barrier_of_the_by_product_eV": {"r²SCAN+rVV10": 4.0, "rev-vdW-DF2": 4.05, "optB88-vdW": 4.04, "HSE06-D3(BJ)": 3.75, "ωB97M-V": 3.51, "spread": "0.54 eV (14%)"}, "vibrations": "calculated", "log10_prefactor_per_second_at_250_C": 12.4, "notes_on_the_results": {"doubts": ["By r²SCAN+rVV10 at 250 °C its product mostly falls back, so its rate rests on the assumed further step, and would be higher if that is quicker.", "Another proposed path, which might be lower, came to nothing in DFT."]}}, "log10_rate_of_the_fastest_reaction_per_site_per_second": {"r²SCAN+rVV10": [-12.3, -11.9, -11.7], "rev-vdW-DF2": [-13.2, -12.7, -12.3], "optB88-vdW": [-12.9, -12.4, -12.1], "HSE06-D3(BJ)": [-13.6, -12.9, -12.5], "ωB97M-V": [-15.0, -14.1, -13.5], "spread": [2.7, 2.2, 1.8]}, "other_reactions": [{"equation": "Ru(C₅H₅)* + H₂ → RuH(C₅H₅)* + H*, with that H on an atom that held the fragment", "r²SCAN+rVV10": {"top_eV": 0.51, "reaction_energy_eV": 0.4}, "notes_on_the_results": {"doubts": ["At 250 °C its product mostly falls back."]}}]}}, "comparison": {"about": "These are calculated steps on ideal slabs, and no forecast of whether or where a film grows, even where the methods agree. A rule that we built on such steps called 22 of 50 published cases of selective deposition rightly (44%), where always saying “no selectivity” gets 25. What follows comes from the same states as the rates above. The precursor's uptake is how often an empty site gains it for at least a second. Where the bound molecule stays that long, every collision is assumed to count, less any that a calculated saddle before that state turns back. Otherwise it's the collisions times the chance of its likeliest reaction that leaves its central atom there. It has a range where a product can fall back or carry that atom off, or where the whole molecule, if it ignored its neighbours, would fill most sites but leaves within a second, as the further step that uses that state up takes a second or no time. Where r²SCAN+rVV10 has a by-product leave within that second, its calculated exit is the further step, and gives no range.", "log10_of_the_precursor's_uptake_on_Si₃N₄_over_that_on_SiO₂": {"r²SCAN+rVV10": ["-12.9 to -8.0", -6.6, -6.3], "rev-vdW-DF2": ["-11.7 to -7.4", -6.4, -6.1], "optB88-vdW": ["-13.4 to -8.7", -6.9, -6.6], "HSE06-D3(BJ)": ["-11.8 to -8.2", -7.6, -7.1], "ωB97M-V": ["-14.5 to -11.5", -10.2, -9.3], "spread": [4.1, 3.8, 3.2]}, "at_250_C": "By r²SCAN+rVV10, on Si₃N₄ the precursor is taken up by reacting (N–H* + RuCp₂ → N–Ru(C₅H₅)* + CpH), at under 10^-10 s⁻¹. On SiO₂ the precursor is taken up by reacting (O–H* + RuCp₂ → O–Ru(C₅H₅)* + CpH), at under 10^-10 s⁻¹. Its calculated uptake is at least tenfold faster on SiO₂ by all 5 methods. It's under 10^-4 s⁻¹ on both by all 5 methods."}, "run_times": {"about": "Measured hours of all the calculations that this pair draws on, most of which other records share. A card is a GPU.", "programs": ["dft", "dft", "PET-MAD-S 1.6.0", "simple-dftd3 1.7"], "r²SCAN+rVV10": {"core_hours": 321.13, "card_hours": 0.14}, "rev-vdW-DF2": {"core_hours": 14.53}, "optB88-vdW": {"core_hours": 13.74}, "HSE06-D3(BJ)": {"core_hours": 41.91, "card_hours": 0.11}, "ωB97M-V": {"core_hours": 161.9, "card_hours": 0.26}, "searches, and other runs": {"core_hours": 217.75, "card_hours": 0.23}}}